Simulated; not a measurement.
{"formula": "TiIr6Al5", "space_group": "Immm", "property": "relaxed structure and formation energy", "method": {"name": "r²SCAN", "program": "our DFT code", "known_error": "On alloys and other crystals with few anions or none in our tests, it missed measured formation enthalpies by 0.05 eV per atom and volumes by 1.5% on average. Its competing phases and elements may have used any of our builds. Put on one zero, their energies agreed within 0.13 meV per atom in nine of ten, but about one magnetic run in fifty ended in another state."}, "notes": ["A learned potential took the relaxation's first steps, and DFT finished it. No distortion of lower symmetry was looked for, except any that an order of spins or orbitals brings, so the crystal may be unstable against one.", "The values with spin–orbit coupling rest on a further run, with no atom moved. All the others leave it out. In our tests on six compounds, our DFT code and VASP differed by 0.01 eV per atom on average in the coupling's effect on the formation energy.", "The hull is built from a list of measured and predicted phases of these elements, in the same method. Most of those were relaxed by a learned potential and then loosely by DFT, which in a few left the potential's cell as it was.", "In our tests the cohesive energies of 22 transition metals missed by 0.4 eV per atom on average, and a compound carries its elements' errors in proportion.", "The states at the Fermi level are averaged over about 0.1 eV.", "A label such as Ir1 counts that element's sites, in the structure's order.", "The formation energy is relative to ω-Ti (lower in r²SCAN than its usual form), fcc Ir and fcc Al.", "Our list of phases has no other structure of this formula, so none was compared."], "structure": {"cell": {"a": 4.172, "b": 6.302, "c": 12.517}, "sites": [["Ti", "2a", 0, 0, 0], ["Ir", "4h", 0, 0.2458, 0.5], ["Ir", "8l", 0, 0.252, 0.167], ["Al", "2d", 0.5, 0, 0.5], ["Al", "4i", 0, 0, 0.3326], ["Al", "4j", 0.5, 0, 0.1664]], "relaxed_in": "r²SCAN", "before_relaxation": {"source": "a calculated one from the Alexandria database", "space_group": "Immm", "cell": {"a": 4.197, "b": 6.373, "c": 12.581}, "sites": [["Ti", "2a", 0, 0, 0], ["Ir", "4h", 0, 0.2457, 0.5], ["Ir", "8l", 0, 0.2524, 0.1671], ["Al", "2d", 0.5, 0, 0.5], ["Al", "4i", 0, 0, 0.3325], ["Al", "4j", 0.5, 0, 0.1657]]}}, "values": {"formation_energy_eV_per_atom": -1.03, "energy_above_hull_meV_per_atom": 21, "cohesive_energy_eV_per_atom": 6.48, "band_gap_eV": 0.0, "states_at_fermi_level_per_eV_per_atom": 0.25, "unenhanced_sommerfeld_coefficient_mJ_per_K2_per_mol_of_atoms": 0.58, "density_g_per_cm3": 13.48, "volume_Å3_per_atom": 13.71, "magnetic_order": "none", "formation_energy_with_spin_orbit_eV_per_atom": -1.003, "band_gap_with_spin_orbit_eV": 0.0, "states_at_fermi_level_with_spin_orbit_per_eV_per_atom": 0.27, "dimensions_of_bonding": 3, "is_polar": false, "nearest_neighbours_Å": {"Ir–Al": 2.6, "Ti–Ir": 2.63}, "neighbours": {"Ti": "8 Ir at 2.63 Å and 4 Al at 2.95 Å", "Ir1": "6 Al (2 at 2.60, 2 at 2.61 and 2 at 2.63 Å), 2 Ti at 2.63 Å and 5 Ir (4 at 2.95 and 1 at 3.10 Å)", "Ir2": "7 Al (5 at 2.61 and 2 at 2.62 Å), 1 Ti at 2.63 Å and 4 Ir (2 at 2.94 and 2 at 2.95 Å)", "Al1": "8 Ir (4 at 2.60 and 4 at 2.61 Å) and 4 Al at 2.96 Å", "Al2": "8 Ir at 2.61 Å and 4 Al (2 at 2.95 and 2 at 2.96 Å)", "Al3": "8 Ir (2 at 2.61, 4 at 2.62 and 2 at 2.63 Å), 2 Al at 2.95 Å and 2 Ti at 2.95 Å"}, "lowest_mixture_of_other_formulas": [{"formula": "IrAl", "space_group": "Pm-3m", "share_of_atoms": 0.667, "formation_energy_eV_per_atom": -1.037, "structure_is_from": "the Materials Project"}, {"formula": "Ir2TiAl", "space_group": "I4/mmm", "share_of_atoms": 0.333, "formation_energy_eV_per_atom": -1.078, "structure_is_from": "OQMD"}], "energy_above_that_mixture_meV_per_atom": 21}, "notes_on_the_results": {"notes": ["The relaxed crystal is itself among the listed phases, one from Alexandria.", "No lower state came from starting with parallel spins."]}, "run_times": {"relaxation_and_ground_state": ["The learned potential PET-MAD, first guess at the structure, which DFT may not use (12 atoms): 10 s on 4 vCPUs (Intel Xeon).", "Our DFT code, r²SCAN single point, 5 runs (12 atoms): from 8 s (192 k-points, light settings) to 20 s (540 k-points) on 4 vCPUs (AMD EPYC), summing to 75 s.", "Our DFT code, r²SCAN relaxation, 2 runs (12 atoms): 12 s (540 k-points, 4 steps) and 15 s (240 k-points, 9 steps) on 16 vCPUs (AMD EPYC).", "Our DFT code, r²SCAN single point with band energies (12 atoms, 320 k-points, bands at 210 k-points): 14 s on 16 vCPUs (AMD EPYC).", "Our DFT code, r²SCAN single point with density of states (12 atoms, 135 k-points, 1,080-point k-mesh for the density of states): 8 s on 16 vCPUs (AMD EPYC).", "Our DFT code, r²SCAN+SOC single point with density of states (12 atoms, 135 k-points, 1,080-point k-mesh for the density of states): 27 s on 16 vCPUs (AMD EPYC).", "Together these used 26 vCPU-minutes."]}}